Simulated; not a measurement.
{"formula": "BaF2", "space_group": "Fm-3m", "property": "the optical frequencies, with the atoms that move in each", "method": {"name": "lattice dynamics at Γ, starting from the crystal as relaxed in LDA", "program": "our DFT code", "run_in": "LDA", "as_run": ["Our DFT code calculated the vibrations at Γ by perturbation theory in LDA, for the relaxed crystal."], "in_general": "The harmonic frequencies at the zone centre of the primitive cell are calculated in the ground state's own method and magnetic order, for a metal or an insulator. They leave out the longitudinal shift, anharmonicity and the rest of the zone, so they can't show that a crystal is stable. Against 15 or more crystals' measurements, r²SCAN's and HSE06's highest frequency was typically 2 or 3% off, more if soft. Our DFT code gives the force constants, or VASP the forces on displaced atoms, from which our own scripts take them. The scripts impose the crystal's symmetry and the acoustic sum rule, and find the modes."}, "notes": ["Our DFT code calculated the vibrations at Γ by perturbation theory in LDA, for the relaxed crystal."], "values": {"lowest_optical_vibration_at_Γ_in_cm⁻¹": 200, "highest_vibration_at_Γ_without_the_longitudinal_shift_in_cm⁻¹": 256}, "structure": {"cell": {"a": 6.045}, "sites": [["Ba", "4a", 0, 0, 0], ["F", "8c", 0.25, 0.25, 0.25]], "relaxed_in": "LDA", "starting_structure": "a measured one from the Crystallography Open Database"}, "notes_on_the_results": {"notes": ["Optical vibrations at Γ in cm⁻¹, each with the element that has the largest share of its kinetic energy: 200 (×3, 78% F), 256 (×3, 100% F). In a polar crystal these are the transverse frequencies.", "Each element's frequency in cm⁻¹, if one of its atoms moved in every primitive cell, all in step, with the other atoms held, as a root mean square over sites and directions: Ba 93 and F 220. The root mean square of all the frequencies at Γ, with the three acoustic ones as zero, is 187 cm⁻¹."]}, "run_times": {"this_calculation": ["Our DFT code, LDA DFPT Γ-point phonons with their ground state (3 atoms, 6×6×6 k-mesh): 4 s on 4 vCPUs (AMD EPYC)."]}}